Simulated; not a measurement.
{"formula": "C", "space_group": "Fd-3m", "property": "the optical frequencies, with the atoms that move in each", "method": {"name": "lattice dynamics at Γ, starting from the crystal as relaxed in SCAN", "program": "VASP 6.6.1", "run_in": "SCAN", "as_run": ["VASP calculated the vibrations at Γ from displacements in SCAN, for the relaxed crystal."], "in_general": "The harmonic frequencies at the zone centre of the primitive cell are calculated in the ground state's own method and magnetic order, for a metal or an insulator. They leave out the longitudinal shift, anharmonicity and the rest of the zone, so they can't show that a crystal is stable. Against 15 or more crystals' measurements, r²SCAN's and HSE06's highest frequency was typically 2 or 3% off, more if soft. Our DFT code gives the force constants, or VASP the forces on displaced atoms, from which our own scripts take them. The scripts impose the crystal's symmetry and the acoustic sum rule, and find the modes."}, "notes": ["VASP calculated the vibrations at Γ from displacements in SCAN, for the relaxed crystal."], "values": {"lowest_optical_vibration_at_Γ_in_cm⁻¹": 1343, "highest_vibration_at_Γ_without_the_longitudinal_shift_in_cm⁻¹": 1343}, "structure": {"origin_choice": 2, "cell": {"a": 3.552}, "sites": [["C", "8a", 0.125, 0.125, 0.125]], "relaxed_in": "SCAN", "starting_structure": "a measured one from the Crystallography Open Database"}, "notes_on_the_results": {"notes": ["Optical vibrations at Γ in cm⁻¹: 1343 (×3).", "The root mean square of all the frequencies at Γ, with the three acoustic ones as zero, is 950 cm⁻¹."]}, "run_times": {"this_calculation": ["VASP, SCAN forces in one displaced cell for Γ phonons, 2 runs (2 atoms, 9×9×9 k-mesh): 18 to 21 s each on 16 vCPUs."]}}